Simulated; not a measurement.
{"formula": "Zr6GaSn2", "space_group": "P-62m", "property": "electric field gradients and quadrupole couplings", "method": {"name": "r²SCAN", "program": "dft", "known_error": "In our tests on 74 crystals, 83 quadrupole couplings of various elements lay typically 10% from the measured ones, and within 25% four times in five, though small ones can be far off."}, "notes": ["The gradients are for atoms at rest. Vzz is the tensor's principal value of largest size. A coupling is the size of eQVzz/h, for the isotope's tabulated quadrupole moment Q (Stone, IAEA, INDC(NDS)-0833, 2021). A site's number counts its element's sites in the structure's order.", "Spin–orbit coupling is left out, which can move the gradients at and beside Sn. In our tests it moved some heavy elements' by next to nothing, and Bi's in Bi₂Se₃ by over half."], "caution": "Some of these results are doubtful; see the notes after them.", "structure": {"cell": {"a": 7.753, "c": 3.849}, "sites": [["Zr", "3f", 0.3982, 0, 0], ["Zr", "3g", 0.7523, 0, 0.5], ["Ga", "1a", 0, 0, 0], ["Sn", "2d", "1/3", "2/3", 0.5]], "relaxed_in": "r²SCAN", "starting_structure": "a calculated one from the Open Quantum Materials Database"}, "values": {"sites": {"Zr1": {"Vzz_1e21_V_per_m2": 4.1, "asymmetry": 0.41, "isotope": "91Zr", "quadrupole_coupling_size_MHz": 17.4, "highest_NQR_line_MHz": 5.07}, "Zr2": {"Vzz_1e21_V_per_m2": -2.79, "asymmetry": 0.35, "isotope": "91Zr", "quadrupole_coupling_size_MHz": 11.9, "highest_NQR_line_MHz": 3.48}, "Ga": {"Vzz_1e21_V_per_m2": -4.64, "asymmetry": 0.0, "Vzz_axis": "along c", "isotope": "69Ga", "quadrupole_coupling_size_MHz": 19.2, "highest_NQR_line_MHz": 9.6}, "Sn": {"Vzz_1e21_V_per_m2": 11.2, "asymmetry": 0.0}}}, "ground_state": {"method": "r²SCAN", "program": "dft", "energy_above_hull_meV_per_atom": 0, "magnetic_order": "none"}, "notes_on_the_results": {"notes": ["By Löwdin's projections, Ga's p orbital along the axis of Vzz holds 0.90 electrons, and the two across it 0.96 each on average. These counts move charge from anions to cations, so they compare only between sites with like neighbours, and to about 0.03 electron. In our tests an imbalance of under 0.2 electron followed the gradient poorly.", "At Zr1, Zr2 and Sn, a coarser mesh of k-points may change the gradient by up to a quarter, or by 0.04 × 10²¹ V/m² where it is small."]}, "run_times": {"this_property": ["r²SCAN single point with electric field gradients (9 atoms, 2,541 k-points): 19 s on 16 vCPUs (AMD EPYC).", "r²SCAN single point with electric field gradients (9 atoms, 1,088 k-points): 35 s on 4 vCPUs (AMD EPYC).", "r²SCAN single point (9 atoms, 637 k-points): 51 s on 4 vCPUs (AMD EPYC).", "Together these used 11 vCPU-minutes."]}}